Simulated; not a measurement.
{"formula": "ZrMnSi2", "space_group": "Immm", "property": "optical response and colour of a metal", "method": {"name": "r²SCAN", "program": "dft", "known_error": "In our tests on 21 metals, its reflectance near 633 nm missed the measured one by 4 percentage points in the median, but by 19 to 28 in copper, TiN and AuAl₂, and in an earlier test by 38 in VN."}, "notes": ["The spectrum is that of independent particles, without local fields or spin–orbit coupling. The free electrons' damping isn't calculated, but taken as 0.1 eV. The transitions between bands are smeared by 0.1 eV, and their lifetimes, which would smooth peaks and dips, are left out.", "A reflectance is a flat surface's at normal incidence, and the colour is that of its mirror reflection in daylight. They and ε are means over polarisations. The film is free-standing and has that mean ε, and the sunlight is AM1.5G. The sphere is far smaller than the wavelength, and a value for a range is a mean over photon energy.", "These are the figures of the magnetic order that is given, and can change much with that order. The plasma energy and colour can be far off if the moments are false.", "The lowest plasmon is taken as the first energy at which ε₁ rises through zero with an ε₂ under 2, or under 5 if that zero is sharp. The strongest peak of energy loss can lie far higher. Over 8 eV ε₁ often grazes zero, so the plasmon can be many eV wide, and another zero could have counted. Its energy hasn't been tested against measurement.", "The remaining notes are on the crystal's structure and ground state.", "r²SCAN can give a metal moments that are too large, or that the real one lacks, and can choose the wrong order."], "values": {"unscreened_plasma_energy_of_free_electrons_eV": 1.74, "least_unscreened_plasma_energy_over_polarisations_eV": 1.57, "polarisation_of_plasmon_and_onset": "along a", "lowest_plasmon_eV": 19.61, "interband_onset_eV": null, "reflectance_percent": {"450 nm": 47, "550 nm": 49, "633 nm": 50, "650 nm": 50}, "permittivity_at_633_nm": {"ε1": 5.0, "ε2": 19}, "interband_ε2": {"0.5 eV": 60, "0.75 eV": 48, "1 eV": 36, "1.25 eV": 31, "1.5 eV": 25, "2 eV": 19, "3 eV": 16, "5 eV": 13}, "colour_CIELAB": {"L*": 75, "a*": 0, "b*": 2, "C*": 2}, "sunlight_absorbed_by_an_opaque_piece_percent": 46, "daylight_through_a_10_nm_film_percent": 24, "width_of_hyperbolic_range_eV": 0.0, "absorption_of_a_small_sphere_in_water_um2_per_um3": {"400 to 700 nm": 13, "700 to 1350 nm": 4.8}, "mean_interband_ε2_from_800_to_2500_nm": 39}, "structure": {"cell": {"a": 5.163, "b": 7.913, "c": 17.412}, "sites": [["Zr", "4i", 0, 0, 0.1408], ["Zr", "8l", 0, 0.2571, 0.4055], ["Mn", "4g", 0, 0.2518, 0], ["Mn", "8k", 0.25, 0.25, 0.25], ["Si", "4e", 0.2593, 0, 0], ["Si", "4f", 0.2601, 0.5, 0], ["Si", "4i", 0, 0, 0.2977], ["Si", "4j", 0.5, 0, 0.2117], ["Si", "8l", 0, 0.3518, 0.1384]], "relaxed_in": "r²SCAN", "starting_structure": "a measured one from the Crystallography Open Database"}, "ground_state": {"method": "r²SCAN", "program": "dft", "energy_above_hull_meV_per_atom": 8, "magnetic_order": "antiferromagnetic"}, "notes_on_the_results": {"notes": ["The free electrons' plasma energy is 1.74 eV (2.0 along a, 1.6 along b and 1.6 along c). The plasmon is given for light polarised along a, where the crystal conducts best. That polarisation's ε₁ first rises through zero at 0.36 eV, but with an ε₂ of 59 that is too damped to count as a plasmon. The lowest zero that is sharp, or has little loss, is the plasmon at 19.61 eV.", "For light polarised along a, the ε₂ of the transitions between bands is already over 1 at 0.3 eV, the lowest energy that is looked at, so no onset is given. A clear window, in which it stays under 1 just above the plasmon, is looked for only where the plasmon lies under 5 eV.", "At 633 nm, depending on the polarisation, it reflects 47% along a, 49% along b and 52% along c, a contrast of 5 points.", "The absorption of a small sphere of it in water has no strong, clear peak between 0.5 and 5 eV, but rises to 37 μm² per μm³ by 5 eV. The sphere's plasmon needs ε₁ near −3.5 and a small ε₂.", "From 5.46 eV to 5.67 eV, ε₁ is negative for one polarisation and positive for another, and that is the widest of several such stretches. But to count as hyperbolic it has to be larger in size than ε₂ in both, and no such range is 0.05 eV wide. Within that stretch it comes nearest at 5.53 eV, where ε is 0.46 + 12i along a, −0.77 + 15i along b and 0.62 + 13i along c."]}, "run_times": {"this_property": ["r²SCAN single point with independent-particle optics (48 atoms, 140 k-points, 335 empty bands, spin-polarised): 1.8 h on 32 vCPUs (AMD EPYC)."]}}